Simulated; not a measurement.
{"fragment": "CH2CHCHCH2", "formula": "C4H6", "face": "Rh(211)", "about": "Part of a network of reactions for the thermal atomic layer deposition of Rh on itself. The slab was cut from the crystal at rev-vdW-DF2's lattice (a = 3.811 Å), and is 8.4 Å thick, with its lowest 50% of atoms held. It has (111) terraces three atoms wide, between (100) steps. In rev-vdW-DF2's tests of this slab with Cl, CO and an adatom, a finer k-mesh than the energies' moved an energy of adsorption by up to 0.02 eV (1.3%), a wider cell (where the site was the same) by 0.006 eV (0.4%), and more held layers by 0.03 eV (1.7%), where the percentages are of those energies' mean size. The clean slab has no moment in rev-vdW-DF2, but r²SCAN+rVV10 has a magnetic state that is 2 meV an atom lower, which isn't used.", "method": "Plane-wave PAW DFT. rev-vdW-DF2 made the structures and vibrations, from starts that learned potentials proposed, and r²SCAN+rVV10, optB88-vdW and RPBE are single points on those structures. optB88-vdW is close kin to rev-vdW-DF2, so their agreement shows little, and RPBE has no dispersion, so it binds large fragments too weakly. A star marks what is adsorbed. Each fragment is alone in its cell on a clean face, where a film that grows is crowded and rough. Energies are electronic, with no zero-point energy unless they say so. The slab is Rh72, with its lowest 36 atoms held, in a cell of 1.07 nm² by 25 Å, with a dipole correction. Its k-mesh is 2×2 shifted for structures and 3×3 for energies, which are extrapolated from a Gaussian smearing of 0.2 eV. Each energy had a search for lower electronic states. rev-vdW-DF2's also tested for a magnet, and the other methods have spin only where it found one. Free molecules and solids were relaxed in rev-vdW-DF2 too, in cells and meshes of their own, and each method has one cutoff for them and the slab. Atoms count as bonded within 1.22 times the sum of their covalent radii plus 0.1 Å, and hollows of different stacking aren't told apart. Wavenumbers are with the slab held still, so by the reduced mass the stretch of a bond to one of its atoms is too low, by up to about half where that atom is much the lighter.", "search": "The learned potential PET-MAD relaxed 112 starts, which were made by docking it at random sites. It then tried 64 changes to the lowest. Another learned potential relaxed 144 more starts. DFT relaxed 5 of the proposed structures.", "known_errors": ["Against 9 binding energies of H, O and small molecules on Ru, Rh and Ir, derived from measurements, the mean absolute error was 0.33 eV (29% of the mean size) in rev-vdW-DF2, 0.49 (43%) in r²SCAN+rVV10, 0.33 (29%) in optB88-vdW and 0.29 (25%) in RPBE. In rev-vdW-DF2, all of them were too strong. RPBE's error is mostly that of NH₃ and two alkanes, which it binds too weakly or not at all. In rev-vdW-DF2, 7 differences between them of over 0.2 eV (0.61 on average) were 25% off, and 100% had the right sign. So rev-vdW-DF2 missed our pass mark (0.2 eV and 25%, with differences under 50% off and 85% right in sign). Trends between faces are barely tested. No measured case had a halogen, a precursor or a large ligand, or was on Mo or a compound.", "A random 75 early fragments were searched again, about three times as hard and from another seed. In rev-vdW-DF2 that found a state over 0.1 eV lower (3% of a mean formation energy) in 6 of them, by at most 0.8 eV. The larger ones among them had had about 50 to 65 starts on PET-MAD, where later ones have 112."], "first_starts_that_became_something_else_on_PET-MAD": {"CH2CHCCH2* + H*": 2}, "adsorption_energy_eV": {"reaction": "CH2CHCHCH2(g) → CH2CHCHCH2*", "rev-vdW-DF2": -2.88, "r²SCAN+rVV10": -3.29, "optB88-vdW": -2.79, "RPBE": -1.74, "range": "1.55 eV, 58% of their mean size (0.50 eV without RPBE)", "signs": "agree"}, "formation_energy_eV": {"reaction": "4 CH4(g) → CH2CHCHCH2* + 5 H2(g)", "rev-vdW-DF2": 1.89, "r²SCAN+rVV10": 2.05, "optB88-vdW": 1.91, "RPBE": 3.33, "range": "1.44 eV, 63% of their mean size (0.16 eV without RPBE)", "signs": "agree"}, "desorption": {"about": "Whole, by detailed balance with an ideal gas, assuming that every collision sticks with no barrier, on 15 sites a nm². It may react sooner. The adsorbate's atoms vibrate harmonically on a rigid slab, with imaginary modes and those under 50 cm⁻¹ raised to that, which understates the entropy of what is loosely bound.", "°C": [200, 300, 400], "rev-vdW-DF2_zero_point_change_on_adsorbing_eV": 0.02, "free_energy_of_adsorption_at_10_Pa_eV": {"rev-vdW-DF2": [-1.57, -1.29, -1.03], "r²SCAN+rVV10": [-1.98, -1.71, -1.44], "optB88-vdW": [-1.47, -1.2, -0.93], "RPBE": [-0.42, -0.15, 0.12]}, "log10_rate_constant_per_s": {"rev-vdW-DF2": [-12.6, -7.4, -3.7], "r²SCAN+rVV10": [-17.0, -11.0, -6.8], "optB88-vdW": [-11.6, -6.5, -3.0], "RPBE": [-0.4, 2.7, 4.9], "range": [16.6, 13.7, 11.7], "range_without_RPBE": [5.4, 4.5, 3.8]}}, "in_rev-vdW-DF2": {"bonded": "C to 2 Rh (×2); C to 1 Rh (×2)", "bonds_to_the_slab_Å": {"C1–Rh(s)": [2.23, 2.47], "C4–Rh(s)": [2.1], "C6–Rh(s)": [2.45, 2.47], "C8–Rh(s)": [2.12]}, "own_bonds_Å": {"C1–C4": 1.44, "C4–C6": 1.44, "C6–C8": 1.43}, "bader_charge_e": -0.15, "bader_charges_e": {"C1": -0.16, "C4": -0.07, "C6": -0.08, "C8": -0.11}, "work_function_eV": {"clean": 5.15, "with_it": 4.54}, "d_band_centre_of_the_bonded_atoms_when_clean_eV": -1.59, "largest_move_of_a_slab_atom_Å": 0.07, "wavenumbers_cm-1": "55 70 101 282 309 319 437 469 491 679 703 846 877 888 908 918 989 1145 1170 1200 1284 1387 1414 1458 2904 2993 3035 3044 3058 3076", "poses_and_their_eV_above_it_on_the_structures_mesh": [["C to 1 Rh (×4)", 0.0], ["C to 2 Rh (×2); C to 1 Rh (×2)", 0.0], ["C to 1 Rh (×4)", 0.06], ["C to 1 Rh (×3); C to 2 Rh", 0.42]], "structure_Å": "C1 0.00 0.00 1.89; H2 0.77 0.78 1.95; H3 0.31 -0.99 2.27; C4 -1.37 0.36 2.14; H5 -2.08 -0.39 2.51; C6 -1.82 1.72 1.99; H7 -1.05 2.49 1.88; C8 -3.17 2.16 2.17; H9 -3.32 3.20 2.47; H10 -3.89 1.45 2.60; Rh(s) 0.88 -1.37 0.03; Rh(s) -1.20 0.36 0.05; Rh(s) -3.33 2.07 0.07"}, "run_times": ["a search for a fragment's poses with the learned potential PET-MAD (82 atoms): 554 s on 16 vCPUs (Intel Xeon).", "relaxations with a learned potential, and not DFT (82 atoms): 32 s on one shared H100.", "rev-vdW-DF2 relaxation of a slab, 6 runs (72 to 82 atoms): 34 to 330 s each on 16 vCPUs (AMD EPYC).", "rev-vdW-DF2 single point on a slab, with a search for lower electronic states, 4 runs (72 to 82 atoms): 25 to 1,570 s each on 16 vCPUs (AMD EPYC, Intel Xeon).", "r²SCAN+rVV10 single point on a slab, with a search for lower electronic states, 2 runs (72 to 82 atoms): 122 to 181 s each on 16 vCPUs (AMD EPYC).", "optB88-vdW single point on a slab, with a search for lower electronic states, 2 runs (72 to 82 atoms): 38 to 79 s each on 16 vCPUs (AMD EPYC, Intel Xeon).", "RPBE single point on a slab, with a search for lower electronic states, 2 runs (72 to 82 atoms): 29 to 111 s each on 16 vCPUs (AMD EPYC, Intel Xeon).", "rev-vdW-DF2 force constants of an adsorbate by finite differences in the DFT code, 2 runs (82 atoms): 498 to 528 s each on 16 vCPUs (AMD EPYC)."]}